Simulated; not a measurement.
{"subject": "A step of wet etching: the In–Sb bond of InCl₂(H₂O)–SbH₂, attacked in water by HCl, with 3 further water molecules", "context": "The cluster is a free molecule that stands for one site of InSb, with no lattice to hold it. A metal starts with at most four neighbours here, fewer than it has in many solids, and so may react far more easily than its film. Its levels include its uptake of water, which is taken to be fast, so they aren't like for like with a nonmetal's. It can take up only the case's own few waters, which it shares with any second metal, so it may still have too few. The etchant is met in hydrochloric acid and the SC-2 clean. Clusters and etchants are crossed systematically, so this needn't be a workable etch, and one step's rate isn't a film's etch rate.", "cluster_smiles": "[OH2]->[In:1]([Cl])([Cl])[SbH2:2]", "etchant_smiles": "[ClH:3]", "numbered_atoms": "1 is the centre, 2 leaves it, and 3 or an atom like it attacks. Protons on N, O, S and halogens are free to move, so the names are of the starting forms.", "total_charge": 0, "method": {"search": "A learned potential (OrbMol-v2), with a correction for the solvent that we fitted to DFT, searched at random for the complexes, intermediates and saddles, with protons passing directly or by way of the other molecules. It kept only paths on which the named etchant breaks the named bond, though a water may bind the centre too, and which leave the cluster's other bonds whole. So an attack by another of the molecules, on another bond or on a capping group may be faster. Most of that search ran on a quicker network that we taught to copy the potential, which then refined the lowest. A second search tried more of the waters on each metal, and other ways of sharing them and their protons, at the minima and saddles of the likelier paths, and a third did so again at those that then seemed to decide the barrier. DFT converged those that seemed clearly lower, and ωB97M-V chose among them. B3LYP-D4 binds each of a metal's ligands about 10 kJ/mol more weakly than ωB97M-V. That, and its liking for H₃O⁺, were then allowed for in choosing those forms, the paths and the side wells. All structures are closed shells, so no path by way of radicals, or of the solid's own electrons and holes, was searched.", "structures_and_vibrations": "B3LYP-D4 in PySCF, in a C-PCM continuum of water with SMD's radii (but at least 2 Å for metals), then converged the lowest candidates, followed each saddle downhill to both its ends by relaxations in short steps, and gave the vibrations, by differences of its forces. Its basis is def2-SVP on H to F, and def2-TZVP on heavier atoms without the main groups' f functions, with diffuse functions on N, chalcogens and halogens. Every structure, vibration and energy here is from DFT or beyond. ", "energies": "Final energies are single points by PySCF, in the def2-TZVPD basis with density fitting, in SMD's continuum of water at 25 °C, with SMD18's radii for Br and I and at least 2 Å for each metal. Elements past Kr have def2's scalar-relativistic core potentials, and there is no other relativity, no spin–orbit coupling and no counterpoise correction. The second continuum is C-PCM, with 1.2 times the van der Waals radii (1.32 Å for H, and at least 2.4 Å for metals) and no surface tensions. The values in a vacuum are on the same structures. There most ions with two or more negative charges don't bind their last electrons, which only the basis holds in. CCSD(T) is a composite estimate of its basis limit in a vacuum, with ωB97M-V's solvation energy added: Hartree–Fock in quadruple zeta, MP2's correlation extrapolated from triple and quadruple zeta (both by PySCF), and Psi4's DLPNO-CCSD(T) less its local MP2 in triple zeta, with its normal cut-offs, but for a tight one on pairs and looser ones on triples. The bases are jun-cc-pV(n+d)Z for H, B to F and Al to Cl, cc-pwCVnZ for the d block, and aug-cc-pwCVnZ less its highest diffuse shell for the heavier p block, with core potentials from Cu on. The d block's outer cores and the heavier p block's d shells are correlated, and other cores are frozen. On 14 small reactions of ours, the local approximation was 0.014 eV (0.6% of their mean size) from canonical CCSD(T) on average, and at most 0.04 eV (3%), and bound every complex a little too weakly.", "charges_and_bond_orders": "Charges, Wiberg's bond orders (both in intrinsic atomic orbitals) and frontier levels are ωB97M-V's in SMD. Atoms are numbered by their lines in that point's own structure, and angles are in degrees.", "free_energies": "A free energy adds to each method's energy the zero-point and thermal terms of a rigid rotor and harmonic oscillator, with Grimme's free-rotor entropy for soft modes, at 1 mol/L. Each state is the lowest arrangement that was found for it, with no symmetry number or entropy of conformers, so values are for one bond. Changes of conformer and of hydrogen bonds, the moves of protons away from an intermediate's centre or within the reactants' and products' complexes, and a metal's uptake of water are all taken to be fast.", "barriers_and_rates": "The barrier is the largest rise in free energy along the path, from the separate reactants, their complex, or any intermediate that is reached before that rise's top. B3LYP-D4, with estimated thermal terms, judges which minima off the path are so reached. But where such a minimum seemed deep enough to raise the barrier, and its way in lay within about 30 kJ/mol of that top, ωB97M-V at 25 °C settles it for all methods. Every method's barrier is along the path that is lowest by ωB97M-V, which needn't be its own lowest. Rates are Eyring's, with no tunnelling or recrossing. The continuum is that of pure water at 25 °C at every temperature, which is a rough stand-in for a hot or concentrated bath, and its own entropy is counted in the energy. Bringing molecules together costs a gas's entropy here, so a barrier from the separate reactants probably grows too fast with temperature, by roughly 15 kJ/mol in 100 K, and these rates give no reliable activation energy."}, "known_errors": "These calculations missed their check against measurements, in every method. On 31 measured rates of molecules in water, ωB97M-V's barriers are 13 kJ/mol (17%) off on average, which is over a hundredfold in rate. It orders 49 of 53 clearly different pairs of molecules' rates rightly, but its differences are about as far off as the measured ones are large. Against 19 etch rates of Si, Ge and their compounds, each taken as one site's barrier, it's 27 kJ/mol (30%) off, and orders only 16 of 21 clear pairs rightly, so it doesn't predict selectivities. Its 22 activation energies are 30 kJ/mol (51%) too low on average. No molecule tested an oxidation, fluoride's attack on Si, or any bond of Si or Ge but Si–O, and nothing tested HfO₂, ZrO₂, a low-k film or any III–V compound but AlN. For metals, ωB97M-V's barriers are 15 kJ/mol (29%) too low on average for eight exchanges on dissolved Al and Ga. Against nine etch rates of metals' oxides they are 44 (54%) too low, and order only 8 of 14 clear pairs rightly. In our own tests, three new searches in place of the one, with an earlier and less thorough way of following them up, moved 102 barriers by 4 kJ/mol (6%) on average, 13 of them by over 10, and by at most 26. Converging and vibrating the structures again in a triple-zeta basis on every atom moved 21 smaller cases' barriers by 1.2 kJ/mol (1.4%) on average, and by at most 4. The forces leave out the grid's response. Adding it, on a finer grid, moved 34 structures' free energies by 0.3 kJ/mol on average (0.4% of a typical barrier), and by at most 3.", "separate_reactants": {"about": "The zero of every level is the cluster alone at 1 mol/L, and the etchant together with its waters at 1 mol/L, each in the continuum. That leaves out the coming together of Cl⁻ and H₃O⁺ from a dilute bath, whose free energy is +22 kJ/mol by ωB97M-V at 1 mol/L, from three waters round each. Its metal has taken up no more water there, so the other levels include any that it then binds.", "cluster": {"centre": "In2", "centre's_charge": 0.97, "centre's_neighbours": [{"atoms": "In2–Sb5", "group": "SbH₂, which leaves", "length_ang": 2.784, "bond_order": 1.0, "charge": 0.18}, {"atoms": "In2–O1", "group": "OH₂", "length_ang": 2.32, "bond_order": 0.25, "charge": -0.72, "hydrogen_bonds_accepted": 0, "angle_from_the_leaving_atom": 109}, {"atoms": "In2–Cl3", "group": "Cl", "length_ang": 2.46, "bond_order": 0.66, "charge": -0.56, "hydrogen_bonds_accepted": 0, "angle_from_the_leaving_atom": 124}, {"atoms": "In2–Cl4", "group": "Cl", "length_ang": 2.456, "bond_order": 0.66, "charge": -0.56, "hydrogen_bonds_accepted": 0, "angle_from_the_leaving_atom": 125}], "highest_filled_eV": -8.753, "lowest_empty_eV": 0.06, "imaginary_modes_counted_as_real_per_cm": ["52i"]}, "etchant_with_its_waters": {"molecules": "Cl⁻ + H₃O⁺ + 2 H₂O", "highest_filled_eV": -9.665}}, "mechanism": "binding first: the metal takes a new group, beside its waters or in place of one, and the bond breaks afterwards", "lowest_path_found": [{"point": "the reactants' complex", "molecules": "InSbH₄OCl₂ + Cl⁻ + H₃O⁺ + 2 H₂O", "free_energy_at_25_C_kJ_per_mol": {"ωB97M-V": 10.0, "PBE0-D3(BJ)": 5.4, "r²SCAN-D4": 8.7, "LC-ωPBE-D3(BJ)": 9.7, "ωB97M-V in C-PCM": 12.0}, "energy_without_thermal_terms_by_ωB97M-V_kJ_per_mol": -49.5, "centre": "In2", "centre's_charge": 0.94, "centre's_neighbours": [{"atoms": "In2–Sb5", "group": "SbH₂, which leaves", "length_ang": 2.783, "bond_order": 1.0, "charge": 0.19}, {"atoms": "In2–O1", "group": "OH₂", "length_ang": 2.26, "bond_order": 0.3, "charge": -0.74, "hydrogen_bonds_accepted": 0, "angle_from_the_leaving_atom": 110}, {"atoms": "In2–Cl3", "group": "Cl", "length_ang": 2.517, "bond_order": 0.58, "charge": -0.54, "hydrogen_bonds_accepted": 2, "angle_from_the_leaving_atom": 122}, {"atoms": "In2–Cl4", "group": "Cl", "length_ang": 2.451, "bond_order": 0.68, "charge": -0.54, "hydrogen_bonds_accepted": 0, "angle_from_the_leaving_atom": 126}], "imaginary_modes_counted_as_real_per_cm": ["15i"]}, {"point": "saddle 1", "what": "Between the two ends of its descents, In2–Cl6 forms.", "unstable_mode_per_cm": "55i", "that_mode_mostly_changes": ["In2–Cl6"], "free_energy_at_25_C_kJ_per_mol": {"ωB97M-V": 27.3, "PBE0-D3(BJ)": 26.4, "r²SCAN-D4": 27.5, "LC-ωPBE-D3(BJ)": 28.1, "ωB97M-V in C-PCM": 28.4}, "energy_without_thermal_terms_by_ωB97M-V_kJ_per_mol": -38.4, "centre": "In2", "centre's_charge": 0.86, "centre's_neighbours": [{"atoms": "In2–Sb5", "group": "SbH₂, which leaves", "length_ang": 2.784, "bond_order": 1.0, "charge": 0.18}, {"atoms": "In2–O1", "group": "OH₂", "length_ang": 2.349, "bond_order": 0.22, "charge": -0.69, "hydrogen_bonds_accepted": 1, "angle_from_the_leaving_atom": 122}, {"atoms": "In2–Cl3", "group": "Cl", "length_ang": 2.448, "bond_order": 0.68, "charge": -0.53, "hydrogen_bonds_accepted": 0, "angle_from_the_leaving_atom": 134}, {"atoms": "In2–Cl4", "group": "Cl", "length_ang": 2.557, "bond_order": 0.53, "charge": -0.58, "hydrogen_bonds_accepted": 1, "angle_from_the_leaving_atom": 109}, {"atoms": "In2–Cl6", "group": "Cl", "length_ang": 3.085, "bond_order": 0.23, "charge": -0.7, "hydrogen_bonds_accepted": 2, "angle_from_the_leaving_atom": 85}]}, {"point": "intermediate 1", "what": "an intermediate with the bond whole, and a new group other than water on the metal", "molecules": "InSbH₂Cl₃⁻ + H₃O⁺ + 3 H₂O", "free_energy_at_25_C_kJ_per_mol": {"ωB97M-V": -10.9, "PBE0-D3(BJ)": -17.4, "r²SCAN-D4": -11.3, "LC-ωPBE-D3(BJ)": -14.0, "ωB97M-V in C-PCM": -11.6}, "energy_without_thermal_terms_by_ωB97M-V_kJ_per_mol": -70.3, "centre": "In2", "centre's_charge": 0.82, "centre's_neighbours": [{"atoms": "In2–Sb5", "group": "SbH₂, which leaves", "length_ang": 2.79, "bond_order": 0.98, "charge": 0.15}, {"atoms": "In2–Cl3", "group": "Cl", "length_ang": 2.534, "bond_order": 0.55, "charge": -0.54, "hydrogen_bonds_accepted": 2, "angle_from_the_leaving_atom": 114}, {"atoms": "In2–Cl4", "group": "Cl", "length_ang": 2.534, "bond_order": 0.55, "charge": -0.55, "hydrogen_bonds_accepted": 2, "angle_from_the_leaving_atom": 115}, {"atoms": "In2–Cl6", "group": "Cl", "length_ang": 2.463, "bond_order": 0.66, "charge": -0.55, "hydrogen_bonds_accepted": 0, "angle_from_the_leaving_atom": 125}]}, {"point": "saddle 2", "what": "Between the two ends of its descents, H14 moves from O9 to Sb5 and H20 moves from O1 to O9.", "unstable_mode_per_cm": "731i", "that_mode_mostly_changes": ["O9–H14", "Sb5–H14"], "free_energy_at_25_C_kJ_per_mol": {"ωB97M-V": 68.7, "PBE0-D3(BJ)": 60.8, "r²SCAN-D4": 66.9, "LC-ωPBE-D3(BJ)": 49.5, "ωB97M-V in C-PCM": 82.9}, "energy_without_thermal_terms_by_ωB97M-V_kJ_per_mol": 24.1, "centre": "In2", "centre's_charge": 0.94, "centre's_neighbours": [{"atoms": "In2–Sb5", "group": "SbH₃, which leaves", "length_ang": 2.769, "bond_order": 0.82, "charge": 0.44}, {"atoms": "In2–Cl3", "group": "Cl", "length_ang": 2.46, "bond_order": 0.63, "charge": -0.53, "hydrogen_bonds_accepted": 1, "angle_from_the_leaving_atom": 113}, {"atoms": "In2–Cl4", "group": "Cl", "length_ang": 2.431, "bond_order": 0.7, "charge": -0.52, "hydrogen_bonds_accepted": 0, "angle_from_the_leaving_atom": 119}, {"atoms": "In2–Cl6", "group": "Cl", "length_ang": 2.464, "bond_order": 0.63, "charge": -0.54, "hydrogen_bonds_accepted": 1, "angle_from_the_leaving_atom": 110}], "other_changing_bonds": [{"atoms": "Sb5–H14", "length_ang": 1.815, "bond_order": 0.71}, {"atoms": "O9–H14", "length_ang": 1.443, "bond_order": 0.23}]}, {"point": "intermediate 2", "what": "an intermediate with the bond whole, and a new group other than water on the metal", "molecules": "InSbH₇O₂Cl₃ + 2 H₂O", "free_energy_at_25_C_kJ_per_mol": {"ωB97M-V": 11.4, "PBE0-D3(BJ)": 32.5, "r²SCAN-D4": 25.1, "LC-ωPBE-D3(BJ)": 1.2, "ωB97M-V in C-PCM": 13.0}, "energy_without_thermal_terms_by_ωB97M-V_kJ_per_mol": -38.6, "centre": "In2", "centre's_charge": 1.07, "centre's_neighbours": [{"atoms": "In2–Sb5", "group": "SbH₃, which leaves", "length_ang": 3.035, "bond_order": 0.47, "charge": 0.52}, {"atoms": "In2–O1", "group": "OH₂", "length_ang": 2.329, "bond_order": 0.24, "charge": -0.74, "hydrogen_bonds_accepted": 0, "angle_from_the_leaving_atom": 81}, {"atoms": "In2–Cl3", "group": "Cl", "length_ang": 2.475, "bond_order": 0.63, "charge": -0.57, "hydrogen_bonds_accepted": 0, "angle_from_the_leaving_atom": 166}, {"atoms": "In2–Cl4", "group": "Cl", "length_ang": 2.515, "bond_order": 0.57, "charge": -0.56, "hydrogen_bonds_accepted": 1, "angle_from_the_leaving_atom": 92}, {"atoms": "In2–Cl6", "group": "Cl", "length_ang": 2.489, "bond_order": 0.61, "charge": -0.57, "hydrogen_bonds_accepted": 0, "angle_from_the_leaving_atom": 90}, {"atoms": "In2–O9", "group": "OH₂", "length_ang": 2.297, "bond_order": 0.26, "charge": -0.75, "hydrogen_bonds_accepted": 0, "angle_from_the_leaving_atom": 82}]}, {"point": "saddle 3", "what": "Between the two ends of its descents, In2–Sb5 breaks.", "unstable_mode_per_cm": "32i", "that_mode_mostly_changes": ["In2–Sb5"], "free_energy_at_25_C_kJ_per_mol": {"ωB97M-V": 9.5, "PBE0-D3(BJ)": 33.5, "r²SCAN-D4": 23.9, "LC-ωPBE-D3(BJ)": 5.0, "ωB97M-V in C-PCM": 1.2}, "energy_without_thermal_terms_by_ωB97M-V_kJ_per_mol": -29.9, "note": "By ωB97M-V, with the thermal terms, it lies under a neighbouring minimum, and so is no barrier from that side.", "centre": "In2", "centre's_charge": 1.19, "centre's_neighbours": [{"atoms": "In2–Sb5", "group": "SbH₃, which leaves", "length_ang": 3.949, "bond_order": 0.1, "charge": 0.36}, {"atoms": "In2–O1", "group": "OH₂", "length_ang": 2.307, "bond_order": 0.26, "charge": -0.73, "hydrogen_bonds_accepted": 0, "angle_from_the_leaving_atom": 77}, {"atoms": "In2–Cl3", "group": "Cl", "length_ang": 2.427, "bond_order": 0.69, "charge": -0.53, "hydrogen_bonds_accepted": 0, "angle_from_the_leaving_atom": 167}, {"atoms": "In2–Cl4", "group": "Cl", "length_ang": 2.432, "bond_order": 0.68, "charge": -0.53, "hydrogen_bonds_accepted": 0, "angle_from_the_leaving_atom": 75}, {"atoms": "In2–Cl6", "group": "Cl", "length_ang": 2.483, "bond_order": 0.62, "charge": -0.55, "hydrogen_bonds_accepted": 1, "angle_from_the_leaving_atom": 88}, {"atoms": "In2–O9", "group": "OH₂", "length_ang": 2.204, "bond_order": 0.33, "charge": -0.74, "hydrogen_bonds_accepted": 0, "angle_from_the_leaving_atom": 69}]}, {"point": "the products' complex", "molecules": "InH₆O₃Cl₃ + SbH₃ + H₂O", "free_energy_at_25_C_kJ_per_mol": {"ωB97M-V": -4.9, "PBE0-D3(BJ)": 25.9, "r²SCAN-D4": 11.0, "LC-ωPBE-D3(BJ)": -6.0, "ωB97M-V in C-PCM": -14.1}, "energy_without_thermal_terms_by_ωB97M-V_kJ_per_mol": -49.5, "centre": "In2", "centre's_charge": 1.21, "centre's_neighbours": [{"atoms": "In2–Sb5", "group": "SbH₃, which leaves", "length_ang": 4.851, "bond_order": 0, "charge": 0.34}, {"atoms": "In2–O1", "group": "OH₂", "length_ang": 2.286, "bond_order": 0.26, "charge": -0.73, "hydrogen_bonds_accepted": 0}, {"atoms": "In2–Cl3", "group": "Cl", "length_ang": 2.473, "bond_order": 0.62, "charge": -0.56, "hydrogen_bonds_accepted": 0}, {"atoms": "In2–Cl4", "group": "Cl", "length_ang": 2.475, "bond_order": 0.63, "charge": -0.57, "hydrogen_bonds_accepted": 0}, {"atoms": "In2–Cl6", "group": "Cl", "length_ang": 2.468, "bond_order": 0.64, "charge": -0.56, "hydrogen_bonds_accepted": 0}, {"atoms": "In2–O8", "group": "OH₂", "length_ang": 2.332, "bond_order": 0.23, "charge": -0.72, "hydrogen_bonds_accepted": 0}, {"atoms": "In2–O9", "group": "OH₂", "length_ang": 2.3, "bond_order": 0.25, "charge": -0.74, "hydrogen_bonds_accepted": 0}], "imaginary_modes_counted_as_real_per_cm": ["19i"]}], "barrier": {"at_25_C_kJ_per_mol": {"ωB97M-V": 79.6, "PBE0-D3(BJ)": 78.3, "r²SCAN-D4": 78.2, "LC-ωPBE-D3(BJ)": 63.5, "ωB97M-V in C-PCM": 94.5}, "range_over_the_methods_kJ_per_mol": 31.0, "that_range_as_percent_of_ωB97M-V's_barrier": 39, "by_ωB97M-V_it_runs": "from intermediate 1 to saddle 2", "its_parts_by_ωB97M-V_kJ_per_mol": {"energy_in_a_vacuum": 145.0, "the_continuum": -50.6, "zero_point_energy": -14.8, "thermal_enthalpy": -1.0, "minus_T_times_entropy": 0.9}, "the_same_rise_by_the_structures'_B3LYP-D4_kJ_per_mol": 80.7}, "rates": [{"celsius": 25, "barrier_by_ωB97M-V_kJ_per_mol": 79.6, "log10_of_the_rate_per_second_with_1_mol_per_L_of_etchant_with_its_parts_together": {"ωB97M-V": -1.1, "PBE0-D3(BJ)": -0.9, "r²SCAN-D4": -0.9, "LC-ωPBE-D3(BJ)": 1.7, "ωB97M-V in C-PCM": -3.8}}, {"celsius": 80, "barrier_by_ωB97M-V_kJ_per_mol": 79.6, "log10_of_the_rate_per_second_with_1_mol_per_L_of_etchant_with_its_parts_together": {"ωB97M-V": 1.1, "PBE0-D3(BJ)": 1.3, "r²SCAN-D4": 1.3, "LC-ωPBE-D3(BJ)": 3.5, "ωB97M-V in C-PCM": -1.1}}], "another_path": {"mechanism": "binding first: the metal takes a new group, beside its waters or in place of one, and the bond breaks afterwards", "points": ["the reactants' complex", {"point": "saddle 4", "what": "Between the two ends of its descents, H14 moves from Cl6 to Sb5.", "unstable_mode_per_cm": "649i", "that_mode_mostly_changes": ["Cl6–H14", "Sb5–H14"], "free_energy_at_25_C_kJ_per_mol": {"ωB97M-V": 72.8, "PBE0-D3(BJ)": 69.1, "r²SCAN-D4": 66.4, "LC-ωPBE-D3(BJ)": 58.4, "ωB97M-V in C-PCM": 77.5}, "energy_without_thermal_terms_by_ωB97M-V_kJ_per_mol": 34.1, "centre": "In2", "centre's_charge": 1.04, "centre's_neighbours": [{"atoms": "In2–Sb5", "group": "SbH₃, which leaves", "length_ang": 2.773, "bond_order": 0.84, "charge": 0.36}, {"atoms": "In2–O1", "group": "OH₂", "length_ang": 2.32, "bond_order": 0.25, "charge": -0.77, "hydrogen_bonds_accepted": 0, "angle_from_the_leaving_atom": 93}, {"atoms": "In2–Cl3", "group": "Cl", "length_ang": 2.44, "bond_order": 0.68, "charge": -0.54, "hydrogen_bonds_accepted": 0, "angle_from_the_leaving_atom": 124}, {"atoms": "In2–Cl4", "group": "Cl", "length_ang": 2.434, "bond_order": 0.69, "charge": -0.54, "hydrogen_bonds_accepted": 0, "angle_from_the_leaving_atom": 127}, {"atoms": "In2–O9", "group": "OH₂", "length_ang": 2.447, "bond_order": 0.2, "charge": -0.73, "hydrogen_bonds_accepted": 0, "angle_from_the_leaving_atom": 91}], "other_changing_bonds": [{"atoms": "Sb5–H14", "length_ang": 1.909, "bond_order": 0.58}, {"atoms": "Cl6–H14", "length_ang": 1.646, "bond_order": 0.38}]}, {"point": "intermediate 3", "what": "an intermediate with the bond whole, and no new group other than water on the metal", "molecules": "InSbH₉O₃Cl₂⁺ + Cl⁻ + H₂O", "free_energy_at_25_C_kJ_per_mol": {"ωB97M-V": 24.0, "PBE0-D3(BJ)": 43.0, "r²SCAN-D4": 33.3, "LC-ωPBE-D3(BJ)": 12.3, "ωB97M-V in C-PCM": 28.6}, "energy_without_thermal_terms_by_ωB97M-V_kJ_per_mol": -29.2, "centre": "In2", "centre's_charge": 1.17, "centre's_neighbours": [{"atoms": "In2–Sb5", "group": "SbH₃, which leaves", "length_ang": 2.926, "bond_order": 0.58, "charge": 0.58}, {"atoms": "In2–O1", "group": "OH₂", "length_ang": 2.32, "bond_order": 0.25, "charge": -0.73, "hydrogen_bonds_accepted": 0, "angle_from_the_leaving_atom": 85}, {"atoms": "In2–Cl3", "group": "Cl", "length_ang": 2.475, "bond_order": 0.64, "charge": -0.56, "hydrogen_bonds_accepted": 0, "angle_from_the_leaving_atom": 99}, {"atoms": "In2–Cl4", "group": "Cl", "length_ang": 2.475, "bond_order": 0.64, "charge": -0.56, "hydrogen_bonds_accepted": 0, "angle_from_the_leaving_atom": 97}, {"atoms": "In2–O8", "group": "OH₂", "length_ang": 2.301, "bond_order": 0.26, "charge": -0.73, "hydrogen_bonds_accepted": 0, "angle_from_the_leaving_atom": 87}, {"atoms": "In2–O9", "group": "OH₂", "length_ang": 2.248, "bond_order": 0.29, "charge": -0.74, "hydrogen_bonds_accepted": 0, "angle_from_the_leaving_atom": 165}], "imaginary_modes_counted_as_real_per_cm": ["34i"]}, {"point": "saddle 5", "what": "Between the two ends of its descents, In2–Cl6 forms.", "unstable_mode_per_cm": "47i", "that_mode_mostly_changes": ["In2–Cl6"], "free_energy_at_25_C_kJ_per_mol": {"ωB97M-V": 47.6, "PBE0-D3(BJ)": 63.8, "r²SCAN-D4": 60.6, "LC-ωPBE-D3(BJ)": 33.0, "ωB97M-V in C-PCM": 52.2}, "energy_without_thermal_terms_by_ωB97M-V_kJ_per_mol": -6.8, "centre": "In2", "centre's_charge": 1.08, "centre's_neighbours": [{"atoms": "In2–Sb5", "group": "SbH₃, which leaves", "length_ang": 2.821, "bond_order": 0.69, "charge": 0.64}, {"atoms": "In2–O1", "group": "OH₂", "length_ang": 2.308, "bond_order": 0.27, "charge": -0.74, "hydrogen_bonds_accepted": 0, "angle_from_the_leaving_atom": 88}, {"atoms": "In2–Cl3", "group": "Cl", "length_ang": 2.453, "bond_order": 0.66, "charge": -0.55, "hydrogen_bonds_accepted": 0, "angle_from_the_leaving_atom": 107}, {"atoms": "In2–Cl4", "group": "Cl", "length_ang": 2.421, "bond_order": 0.7, "charge": -0.52, "hydrogen_bonds_accepted": 0, "angle_from_the_leaving_atom": 148}, {"atoms": "In2–Cl6", "group": "Cl", "length_ang": 3.328, "bond_order": 0.15, "charge": -0.72, "hydrogen_bonds_accepted": 2, "angle_from_the_leaving_atom": 67}, {"atoms": "In2–O9", "group": "OH₂", "length_ang": 2.308, "bond_order": 0.26, "charge": -0.74, "hydrogen_bonds_accepted": 0, "angle_from_the_leaving_atom": 90}]}, "intermediate 2", "saddle 3", "the products' complex"], "barrier_at_25_C_kJ_per_mol": {"ωB97M-V": 83.7, "PBE0-D3(BJ)": 86.5, "r²SCAN-D4": 77.7, "LC-ωPBE-D3(BJ)": 72.4, "ωB97M-V in C-PCM": 89.1}}, "net_reaction": {"about": "That bond's reaction with the neutral reagent, between separate molecules in the continuum with no explicit water, each at 1 mol/L but for water, which is pure. Against eight measured equilibria, ωB97M-V's net reactions are 28 kJ/mol (109%) too favourable for the four in which HF replaces a borate's OH, and 6 (47%) off on average for the rest.", "smiles": "Cl + [OH2]->[In]([Cl])([Cl])[SbH2] >> [OH2]->[In]([Cl])([Cl])[Cl] + [SbH3]", "free_energy_at_25_C_kJ_per_mol": {"ωB97M-V": -15.7, "PBE0-D3(BJ)": -6.0, "r²SCAN-D4": -12.3, "LC-ωPBE-D3(BJ)": -20.3, "CCSD(T)": -16.0, "ωB97M-V in C-PCM": -14.1}, "energy_without_thermal_terms_by_ωB97M-V_kJ_per_mol": -10.2}, "starts_in_the_search": 9650, "series": ["InCl₂(H₂O) bound to an element of group V, in which what changes is the group that leaves", "InCl₂(H₂O)–SbH₂ with each etchant"], "structures_ang": {"the separate cluster": ["O 0.270 -1.469 0.713", "In 0.158 0.838 0.497", "Cl -1.489 1.176 2.294", "Cl 2.294 1.158 1.666", "Sb -0.308 1.463 -2.175", "H 0.198 -1.806 1.624", "H -0.432 -1.922 0.213", "H -1.553 0.276 -2.203", "H 0.862 0.286 -2.627"], "the reactants' complex": ["O -1.032 1.733 -0.091", "In -0.443 0.880 1.917", "Cl 2.008 0.541 1.451", "Cl -0.358 3.061 3.033", "Sb -2.120 -1.239 2.579", "Cl -2.653 -0.394 -1.619", "O 1.209 -2.129 -0.192", "O 1.246 1.555 -1.611", "O 0.237 -0.805 -2.135", "H -0.255 1.850 -0.690", "H -1.625 1.088 -0.567", "H -1.243 -1.475 4.040", "H -1.081 -2.329 1.749", "H -0.766 -0.694 -1.984", "H 0.497 -2.533 0.333", "H 1.561 -1.417 0.383", "H 1.930 1.454 -0.923", "H 1.626 2.126 -2.298", "H 0.607 -1.385 -1.356", "H 0.654 0.111 -2.019"], "saddle 1": ["O -1.301 0.178 1.565", "In 0.538 1.486 0.912", "Cl 0.584 2.890 2.917", "Cl -1.181 2.813 -0.438", "Sb 2.487 0.523 -0.827", "Cl 1.229 -1.000 2.602", "O 0.667 -2.640 -0.001", "O -1.440 -1.373 -0.627", "O -1.028 0.347 -2.468", "H -0.864 -0.402 2.234", "H -2.045 0.630 2.001", "H 3.708 0.976 0.295", "H 2.586 2.059 -1.597", "H 0.925 -2.178 0.838", "H 1.384 -2.435 -0.623", "H -1.112 1.198 -1.984", "H -0.568 -1.912 -0.438", "H -1.564 -0.804 0.183", "H -1.271 -0.717 -1.408", "H -1.732 0.361 -3.137"], "intermediate 1": ["O -0.475 1.374 1.742", "In 0.701 -1.025 -1.783", "Cl 2.285 -1.312 0.174", "Cl 0.940 1.465 -2.191", "Sb -1.908 -1.878 -1.282", "Cl 2.137 -1.849 -3.606", "O 1.927 1.843 0.914", "O -1.776 1.866 -0.425", "O -0.366 -1.179 2.064", "H -0.478 0.363 1.908", "H 0.486 1.604 1.464", "H -2.021 -2.501 -2.881", "H -1.303 -3.381 -0.706", "H -2.362 1.122 -0.643", "H 2.296 0.937 0.888", "H 1.771 2.043 -0.030", "H -1.050 1.554 0.910", "H -1.055 1.812 -1.086", "H 0.456 -1.408 1.584", "H -0.208 -1.447 2.984"], "saddle 2": ["O 1.721 -0.301 -1.566", "In -1.870 -1.994 -0.343", "Cl -2.973 -0.362 -1.816", "Cl -3.550 -3.718 0.000", "Sb -0.634 -0.841 1.850", "Cl -0.197 -3.035 -1.822", "O -0.267 1.544 -1.889", "O 0.310 2.736 0.551", "O 2.136 0.541 0.892", "H -0.380 2.604 1.219", "H 0.993 0.346 -1.763", "H -0.574 -2.027 3.047", "H -1.747 0.233 2.520", "H 0.972 -0.081 1.477", "H 1.026 2.125 0.815", "H -0.167 1.994 -1.016", "H -1.110 1.057 -1.833", "H 2.939 0.191 1.314", "H 1.282 -1.171 -1.591", "H 2.090 0.159 -0.043"], "intermediate 2": ["O 1.829 0.502 -1.411", "In -0.248 1.454 -0.960", "Cl 0.932 3.614 -0.690", "Cl -2.530 2.180 -0.190", "Sb -1.088 -1.462 -0.998", "Cl -0.667 1.587 -3.411", "O 2.274 -0.909 0.866", "O -2.107 0.031 2.195", "O 0.261 0.933 1.218", "H 2.133 -0.045 -0.643", "H 2.514 1.177 -1.547", "H -0.743 -2.445 -2.337", "H -2.737 -1.833 -0.863", "H -0.519 -2.506 0.213", "H 3.117 -0.880 1.344", "H 2.016 -1.844 0.842", "H -2.294 -0.889 1.951", "H -2.582 0.565 1.528", "H -0.531 0.523 1.656", "H 0.970 0.247 1.236"], "saddle 3": ["O 2.049 0.287 -1.461", "In 0.243 1.682 -1.121", "Cl 1.684 3.635 -1.146", "Cl -0.447 1.084 -3.375", "Sb -1.361 -1.908 -0.756", "Cl -1.939 2.644 -0.429", "O 2.064 -1.253 0.773", "O -1.941 0.509 2.055", "O 0.443 0.916 0.936", "H 2.214 -0.334 -0.707", "H 2.883 0.765 -1.607", "H -1.767 -3.174 -1.849", "H -2.960 -1.284 -0.820", "H -1.753 -2.893 0.599", "H 1.623 -2.115 0.691", "H 2.833 -1.398 1.348", "H -2.019 0.863 2.955", "H -2.420 1.146 1.494", "H -0.421 0.734 1.407", "H 0.993 0.096 1.014"], "the products' complex": ["O 0.991 -0.856 0.247", "In -0.031 -0.466 -1.760", "Cl -1.600 -2.293 -1.197", "Cl -1.226 0.525 -3.688", "Sb -1.863 -1.563 2.596", "Cl 1.735 -1.728 -2.935", "O 2.490 1.369 0.695", "O -1.223 1.016 -0.410", "O 1.315 1.399 -1.754", "H 1.545 -0.097 0.557", "H 0.373 -1.058 0.975", "H -2.986 -0.463 1.900", "H -2.946 -2.879 2.402", "H -2.440 -1.233 4.180", "H 2.211 2.037 1.343", "H 3.451 1.287 0.800", "H -1.686 0.595 0.336", "H -1.911 1.502 -0.896", "H 1.966 1.404 -2.476", "H 1.835 1.499 -0.916"], "saddle 4": ["O 0.394 1.571 0.876", "In 0.279 -0.665 1.487", "Cl -1.404 -0.103 3.161", "Cl 2.496 -0.507 2.482", "Sb -0.330 -1.506 -1.084", "Cl -0.486 1.213 -3.353", "O 2.030 1.652 -1.297", "O -1.872 2.135 -0.530", "O 0.245 -2.968 2.314", "H -0.467 1.804 0.440", "H 1.055 1.648 0.137", "H 0.771 -2.750 -1.412", "H -1.728 -2.444 -0.907", "H -0.439 -0.131 -2.404", "H 2.514 2.480 -1.442", "H 1.373 1.616 -2.021", "H -2.563 1.477 -0.353", "H -1.563 1.928 -1.435", "H -0.583 -3.407 2.057", "H 0.279 -3.044 3.283"], "intermediate 3": ["O -1.006 -0.839 0.915", "In -0.709 0.455 -0.987", "Cl -2.893 -0.410 -1.764", "Cl -0.051 1.809 -2.951", "Sb -1.651 2.679 0.665", "Cl 1.679 -0.826 2.474", "O 1.771 -2.728 -0.025", "O 1.383 0.826 -0.102", "O 0.350 -1.361 -1.781", "H -1.209 -1.765 0.700", "H -0.201 -0.875 1.496", "H -0.476 3.677 1.355", "H -2.636 3.845 -0.055", "H -2.572 2.319 2.034", "H 2.685 -2.856 -0.322", "H 1.841 -2.191 0.799", "H 1.516 1.769 0.092", "H 1.539 0.354 0.760", "H 0.892 -1.881 -1.108", "H -0.252 -2.001 -2.195"], "saddle 5": ["O 0.458 -0.041 2.554", "In 1.124 -0.471 0.386", "Cl 2.727 -2.150 1.179", "Cl 2.396 1.586 0.293", "Sb -1.342 -1.785 -0.009", "Cl -1.280 1.555 -0.706", "O -1.612 1.606 2.392", "O 0.410 0.918 -3.252", "O 1.714 -0.881 -1.808", "H -0.304 0.613 2.579", "H 1.160 0.339 3.106", "H -2.631 -1.245 0.922", "H -1.944 -1.738 -1.576", "H -1.353 -3.443 0.314", "H -1.581 1.712 1.411", "H -1.449 2.494 2.747", "H -0.148 1.252 -2.510", "H 0.969 1.670 -3.506", "H 1.263 -0.229 -2.424", "H 1.423 -1.762 -2.094"]}, "run_times": ["search by a learned potential (OrbMol-v2) plus a model of solvation, 6 runs (11 to 20 atoms): 124 to 1,077 s each on 16 vCPUs (AMD EPYC, Intel Xeon).", "convergence of saddles, with the descents to their ends, by B3LYP-D4 in C-PCM water, in PySCF, 8 runs (20 atoms): 288 to 2,702 s each on 8 vCPUs (AMD EPYC, Intel Xeon).", "relaxation of the lowest candidates by B3LYP-D4 in C-PCM water, in PySCF, 6 runs (20 atoms): 262 to 601 s each on 8 vCPUs (AMD EPYC, Intel Xeon).", "vibrations by B3LYP-D4 in C-PCM water, in PySCF, 11 runs (20 atoms): 548 to 834 s each on 16 vCPUs (AMD EPYC, Intel Xeon).", "def2-TZVPD single points in PySCF, in four functionals in SMD water, and in ωB97M-V also in C-PCM and a vacuum, 18 runs (2 to 20 atoms): 9 to 714 s each on 4 vCPUs (AMD EPYC, Intel Xeon).", "search by a learned potential (OrbMol-v2) plus a model of solvation, 4 runs (2 to 9 atoms): 9 to 184 s each on 4 vCPUs (AMD EPYC).", "relaxation of the lowest candidates by B3LYP-D4 in C-PCM water, in PySCF, 5 runs (2 to 11 atoms): 12 to 324 s each on 4 vCPUs (AMD EPYC).", "vibrations by B3LYP-D4 in C-PCM water, in PySCF, 5 runs (2 to 11 atoms): 7 to 235 s each on 4 vCPUs (AMD EPYC)."]}